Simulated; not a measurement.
{"material": "amorphous SiO₂/largely crystalline HfO₂ with an oxide layer of 75% Nb and 25% Lu", "family": "dipole layers between amorphous silica and largely crystalline hafnia", "design": {"dopant": "Lu", "codopant": "Nb", "share": 75}, "added_cations_1e14_per_cm2": {"Lu": 1.81, "Nb": 5.44}, "method": "Learned potentials made this structure. NEP89 quenched the two films, and PET-MAD relaxed them, and then, with every mass set to 25 u, melted the middle of the stack at 5000 K, held it at 3200 K for 4.5 ps, cooled it to 1400 K in 9 ps and then to 100 K, and relaxed it. r²SCAN at 500 eV (PAW, Γ point, dipole correction) then relaxed it for up to 12 steps, towards 0.12 eV/Å. Atoms tagged 0 stayed where the potentials put them, and those tagged 2 moved as one body. The undoped stacks' and crystalline oxides' values were calculated beforehand in the DFT code, with the same PAW files. A threshold shift is the vacuum step of a blank, which is the same stack with a layer of HfO₂, less this stack's.", "check_against_measurements": "This method missed its check: for six elements, differences between mean shifts were 0.32 V off, where 0.25 was allowed and predicting no change gives 0.44. That supports a large change's direction, and not its size. The other quantities are unchecked. No measured shift was compared for Lu. No measured shift was compared for Nb.", "limits": "There is no silicon channel, gate metal or fixed charge, and the layer was put at the interface by hand. The potentials have no explicit long-range electrostatics. PET-MAD's energies favour large dipoles more than r²SCAN's do, so it probably exaggerates differences between layers. The slab's free faces can set its gap. The melt's height is fixed by an assumed volume for each oxide, which the added thickness mostly repeats.", "note": "This is one small glass. Its step scatters from glass to glass by 0.6 to 1.2 V, depending on the layer, so only the mean of many is a prediction. A state's shares are as the DFT code divides it among the atoms, and another division would give other shares.", "zero_of_the_shifts": "The blank only adds HfO₂ to HfO₂, which should shift nothing, yet its vacuum step lies 0.26 ± 0.05 V from that of the stack with no layer, for an unknown cause. So the zero of these shifts is unsure by about that much, and those from the blank were mostly more negative than the measured ones. This layer's mean shift is negative from the blank and positive from the stack with no layer, so the calculation doesn't show which way it moves a threshold.", "threshold_shift_of_all_cells_V": {"mean": -0.07, "standard_error": 0.066, "cells": 128, "mean_from_the_stack_with_no_layer": 0.194}, "r2SCAN": {"vacuum_step_hafnia_less_silica_eV": -1.458, "slab_gap_eV": 3.605, "highest_filled_state_shares": {"O": 0.9, "Si": 0.03, "Hf": 0.0, "Nb": 0.03, "Lu": 0.04}, "lowest_empty_state_shares": {"O": 0.34, "Si": 0.0, "Hf": 0.06, "Nb": 0.6, "Lu": 0.0}, "threshold_shift_V": -0.383, "largest_force_left_eV_per_angstrom": 0.083, "dopants": {"Lu": {"effective_coordination_number": 5.19, "oxygen_bond_angstrom": 2.188, "share_of_its_oxygens_on_Si": 0.36, "share_of_its_oxygens_on_Hf": 0.36}, "Nb": {"effective_coordination_number": 4.92, "oxygen_bond_angstrom": 1.937, "share_of_its_oxygens_on_Si": 0.29, "share_of_its_oxygens_on_Hf": 0.46}}, "Si_O_Si_bridges": 41, "oxygens_on_one_Si": 14, "O_O_bonds": 0}, "structure_from_the_learned_potentials": {"cell_angstrom": [10.5, 10.5, 30.0], "elements": "O Si O Si O O Si Si O Si O Si O O O O Si O O O O Si Si O O O Si O O O O O Si O O O O Si O O O O Si O O Si Si Si O O O Si O O Si O O O O O O Si Si O O O O O Si Si Si Si O Hf O O Hf O O O Hf Hf O O O Hf O Hf O Hf O O Hf O O O O Hf O O O O O Hf Hf O O Hf Hf O O Hf Hf O Hf O O Hf O O O O O O O O Hf O Hf O Hf O O O O O O Hf O O O Hf Hf Hf O Nb O O O Lu O O Nb Nb O O Nb Nb O O O Lu O O O O O O O Nb", "tags": "00111000011111000101011110011001010101110110101111110011011000000000001111222222211212111121222212111111212122222222212111122221112212121111211111111111111111111111111111", "positions_angstrom": [[10.264, 2.8, 5.597], [2.263, 7.018, 7.141], [4.172, 8.346, 10.483], [8.069, 1.975, 11.056], [4.864, 1.412, 10.184], [3.798, 2.827, 8.386], [10.419, 5.594, 7.637], [8.931, 3.667, 6.106], [3.517, 6.931, 6.138], [5.188, 8.633, 11.718], [7.516, 0.909, 9.95], [3.715, 2.473, 9.973], [6.275, 3.067, 13.975], [5.936, 9.954, 11.237], [2.628, 7.058, 8.722], [5.298, 7.05, 7.962], [6.586, 6.3, 8.554], [10.107, 1.623, 15.363], [7.691, 7.498, 8.619], [8.755, 6.68, 10.834], [1.378, 5.684, 6.958], [7.815, 8.397, 15.973], [3.581, 9.835, 13.911], [9.277, 2.611, 10.166], [0.623, 0.157, 11.222], [4.754, 1.205, 6.445], [3.985, 2.627, 6.782], [8.401, 1.497, 12.529], [9.221, 9.108, 15.421], [5.816, 10.239, 8.416], [1.142, 0.468, 6.227], [4.401, 8.682, 13.121], [9.658, 3.0, 8.667], [2.948, 0.199, 12.664], [2.437, 2.69, 6.234], [1.673, 4.426, 12.323], [10.167, 6.987, 8.413], [7.248, 6.378, 11.348], [4.045, 3.786, 10.928], [4.509, 0.195, 14.931], [7.506, 3.908, 5.32], [1.505, 8.319, 10.681], [6.026, 0.341, 9.903], [3.308, 9.922, 7.537], [1.055, 1.816, 13.16], [5.055, 7.336, 6.375], [0.562, 9.508, 10.107], [9.068, 7.54, 9.472], [6.419, 5.752, 10.073], [6.795, 3.045, 11.164], [9.532, 8.994, 9.958], [3.138, 4.839, 11.891], [1.452, 8.335, 6.633], [1.031, 9.946, 8.634], [2.822, 7.51, 10.235], [2.363, 1.919, 10.681], [5.306, 8.948, 6.151], [3.0, 6.201, 11.108], [6.415, 7.616, 11.892], [5.923, 6.235, 5.509], [10.247, 4.506, 8.819], [1.723, 9.815, 7.212], [6.281, 4.722, 6.081], [6.855, 5.044, 7.57], [4.933, 3.802, 6.153], [8.547, 2.899, 7.488], [9.44, 5.187, 6.416], [0.447, 2.175, 8.082], [0.943, 2.064, 6.512], [4.836, 10.209, 7.11], [1.768, 1.044, 11.937], [1.046, 2.148, 14.75], [7.999, 6.854, 16.295], [9.337, 0.289, 16.745], [0.675, 6.324, 24.617], [0.67, 8.765, 24.679], [9.424, 2.377, 24.256], [2.42, 6.373, 22.658], [4.17, 6.322, 24.616], [2.421, 1.125, 22.674], [2.42, 7.619, 24.248], [2.487, 1.35, 20.525], [0.81, 2.475, 20.775], [9.421, 9.098, 22.865], [2.518, 5.278, 19.091], [5.923, 2.377, 24.256], [7.696, 0.044, 20.991], [4.252, 9.14, 19.302], [9.304, 4.554, 15.273], [9.384, 6.745, 20.548], [5.918, 6.377, 22.658], [5.988, 8.069, 19.092], [0.674, 4.96, 23.14], [2.421, 3.843, 22.859], [7.672, 8.765, 24.68], [0.672, 3.522, 24.675], [4.195, 5.199, 21.046], [9.421, 7.621, 24.249], [5.892, 2.858, 19.026], [4.175, 10.45, 20.944], [4.185, 7.707, 20.796], [0.289, 4.213, 17.655], [4.177, 2.501, 20.841], [7.624, 9.251, 19.427], [4.172, 10.212, 23.156], [0.713, 10.482, 20.872], [9.424, 6.373, 22.662], [5.918, 1.391, 20.505], [7.673, 10.213, 23.159], [5.923, 3.848, 22.861], [7.673, 1.08, 24.633], [2.422, 2.375, 24.257], [0.672, 10.212, 23.157], [9.425, 3.843, 22.857], [7.675, 4.959, 23.138], [0.675, 1.078, 24.633], [4.17, 8.764, 24.677], [9.427, 1.584, 20.582], [4.173, 1.078, 24.632], [7.956, 3.917, 17.482], [7.588, 1.144, 16.003], [2.547, 0.134, 18.832], [8.832, 5.764, 18.881], [5.923, 9.102, 22.869], [7.675, 3.522, 24.671], [5.922, 1.129, 22.674], [5.921, 7.62, 24.248], [2.443, 8.119, 19.028], [5.92, 0.041, 16.443], [2.448, 9.279, 14.964], [4.171, 4.959, 23.14], [2.421, 9.098, 22.866], [5.866, 5.288, 19.068], [9.422, 1.124, 22.676], [7.677, 7.8, 20.904], [7.67, 6.325, 24.611], [7.647, 5.237, 21.012], [0.762, 9.249, 19.239], [9.44, 8.374, 19.142], [2.487, 2.819, 18.99], [4.171, 3.52, 24.673], [4.217, 3.995, 19.444], [2.415, 6.682, 20.545], [5.962, 6.626, 20.576], [7.149, 5.347, 12.59], [0.918, 3.968, 19.326], [1.243, 3.734, 14.9], [0.345, 6.678, 13.885], [9.427, 3.99, 12.862], [0.657, 8.138, 15.388], [0.726, 9.834, 17.13], [4.254, 4.914, 13.058], [7.566, 4.043, 19.259], [9.312, 5.478, 16.884], [4.247, 9.263, 17.202], [0.689, 7.752, 20.76], [2.964, 0.171, 16.782], [0.287, 4.84, 13.644], [4.311, 1.317, 17.151], [9.472, 3.379, 19.611], [5.97, 0.093, 18.918], [8.37, 2.6, 14.323], [9.343, 0.557, 18.792], [7.733, 9.414, 17.333], [7.595, 2.525, 20.717], [0.202, 6.706, 16.813], [0.621, 5.242, 20.866], [2.139, 1.416, 15.63], [6.481, 8.93, 15.292], [5.877, 3.975, 12.517]]}, "structure_after_r2SCAN": {"cell_angstrom": [10.5, 10.5, 30.0], "elements": "O Si O Si O O Si Si O Si O Si O O O O Si O O O O Si Si O O O Si O O O O O Si O O O O Si O O O O Si O O Si Si Si O O O Si O O Si O O O O O O Si Si O O O O O Si Si Si Si O Hf O O Hf O O O Hf Hf O O O Hf O Hf O Hf O O Hf O O O O Hf O O O O O Hf Hf O O Hf Hf O O Hf Hf O Hf O O Hf O O O O O O O O Hf O Hf O Hf O O O O O O Hf O O O Hf Hf Hf O Nb O O O Lu O O Nb Nb O O Nb Nb O O O Lu O O O O O O O Nb", "tags": "00111000011111000101011110011001010101110110101111110011011000000000001111222222211212111121222212111111212122222222212111122221112212121111211111111111111111111111111111", "positions_angstrom": [[10.264, 2.8, 5.597], [2.263, 7.018, 7.141], [4.25, 8.431, 10.327], [8.105, 1.974, 11.064], [4.917, 1.468, 10.176], [3.798, 2.827, 8.386], [10.419, 5.594, 7.637], [8.931, 3.667, 6.106], [3.517, 6.931, 6.138], [5.268, 8.649, 11.578], [7.545, 0.949, 9.916], [3.753, 2.5, 9.951], [6.356, 3.098, 14.043], [5.964, 10.034, 11.24], [2.628, 7.058, 8.722], [5.298, 7.05, 7.962], [6.586, 6.3, 8.554], [10.275, 1.64, 15.266], [7.691, 7.498, 8.619], [8.792, 6.582, 10.795], [1.378, 5.684, 6.958], [7.998, 8.292, 15.624], [3.705, 9.812, 13.694], [9.3, 2.616, 10.168], [0.653, 0.146, 11.196], [4.754, 1.205, 6.445], [3.985, 2.627, 6.782], [8.45, 1.43, 12.511], [9.394, 9.026, 15.083], [5.816, 10.239, 8.416], [1.142, 0.468, 6.227], [4.448, 8.584, 12.965], [9.658, 3.0, 8.667], [3.076, 0.178, 12.464], [2.437, 2.69, 6.234], [1.673, 4.451, 12.002], [10.167, 6.987, 8.413], [7.274, 6.336, 11.306], [4.087, 3.843, 10.829], [4.652, 0.157, 14.7], [7.506, 3.908, 5.32], [1.58, 8.326, 10.687], [6.056, 0.386, 9.88], [3.308, 9.922, 7.537], [1.2, 1.788, 13.088], [5.055, 7.336, 6.375], [0.588, 9.476, 10.104], [9.072, 7.513, 9.475], [6.43, 5.699, 10.052], [6.833, 3.04, 11.24], [9.563, 8.944, 10.003], [3.191, 4.857, 11.798], [1.452, 8.335, 6.633], [1.031, 9.946, 8.634], [2.908, 7.547, 10.21], [2.393, 1.927, 10.602], [5.306, 8.948, 6.151], [3.227, 6.316, 11.17], [6.524, 7.674, 11.697], [5.923, 6.235, 5.509], [10.247, 4.506, 8.819], [1.723, 9.815, 7.212], [6.281, 4.722, 6.081], [6.855, 5.044, 7.57], [4.933, 3.802, 6.153], [8.547, 2.899, 7.488], [9.44, 5.187, 6.416], [0.447, 2.175, 8.082], [0.943, 2.064, 6.512], [4.836, 10.209, 7.11], [1.841, 1.025, 11.835], [1.201, 2.196, 14.655], [8.204, 6.753, 15.968], [9.528, 0.157, 16.473], [0.904, 6.088, 24.269], [0.898, 8.53, 24.331], [9.653, 2.142, 23.908], [2.649, 6.138, 22.31], [4.399, 6.087, 24.268], [2.65, 0.89, 22.326], [2.649, 7.384, 23.9], [2.699, 1.146, 20.198], [1.029, 2.273, 20.455], [9.65, 8.862, 22.517], [2.747, 5.056, 18.757], [6.152, 2.142, 23.908], [7.903, -0.169, 20.664], [4.475, 8.923, 18.962], [9.445, 4.485, 15.019], [9.6, 6.545, 20.226], [6.147, 6.142, 22.31], [6.212, 7.855, 18.754], [0.902, 4.725, 22.792], [2.65, 3.608, 22.511], [7.901, 8.53, 24.332], [0.901, 3.287, 24.327], [4.429, 4.97, 20.693], [9.65, 7.386, 23.901], [6.129, 2.633, 18.681], [4.403, 10.234, 20.6], [4.413, 7.485, 20.454], [0.506, 4.122, 17.337], [4.397, 2.291, 20.486], [7.848, 9.037, 19.105], [4.4, 9.977, 22.808], [0.934, 10.263, 20.536], [9.653, 6.138, 22.314], [6.142, 1.181, 20.17], [7.902, 9.978, 22.811], [6.152, 3.613, 22.513], [7.902, 0.845, 24.285], [2.651, 2.14, 23.909], [0.9, 9.977, 22.809], [9.654, 3.608, 22.509], [7.904, 4.724, 22.79], [0.904, 0.843, 24.285], [4.399, 8.528, 24.329], [9.644, 1.383, 20.261], [4.402, 0.842, 24.284], [8.179, 3.728, 17.14], [7.759, 1.022, 15.794], [2.736, -0.076, 18.524], [8.981, 5.598, 18.547], [6.152, 8.866, 22.521], [7.904, 3.287, 24.323], [6.151, 0.894, 22.326], [6.15, 7.384, 23.9], [2.672, 7.898, 18.688], [6.114, -0.1, 16.202], [2.563, 9.317, 14.753], [4.4, 4.724, 22.792], [2.65, 8.863, 22.518], [6.09, 5.065, 18.724], [9.651, 0.889, 22.328], [7.892, 7.587, 20.583], [7.899, 6.09, 24.263], [7.879, 5.015, 20.669], [0.991, 9.02, 18.91], [9.658, 8.166, 18.832], [2.686, 2.592, 18.642], [4.4, 3.285, 24.325], [4.438, 3.772, 19.079], [2.652, 6.46, 20.198], [6.187, 6.402, 20.227], [7.098, 5.406, 12.612], [1.136, 3.758, 18.986], [1.372, 3.788, 14.64], [0.372, 6.641, 13.584], [9.429, 3.946, 12.633], [0.819, 8.06, 15.084], [0.879, 9.677, 16.846], [4.188, 4.771, 13.072], [7.778, 3.814, 18.908], [9.524, 5.418, 16.619], [4.433, 9.129, 16.887], [0.921, 7.53, 20.428], [3.166, 0.098, 16.513], [0.311, 4.799, 13.356], [4.542, 1.195, 16.931], [9.697, 3.162, 19.254], [6.191, -0.114, 18.579], [8.457, 2.565, 14.283], [9.497, 0.354, 18.504], [7.931, 9.244, 17.019], [7.816, 2.321, 20.392], [0.404, 6.648, 16.553], [0.835, 5.023, 20.51], [2.3, 1.489, 15.56], [6.661, 8.846, 14.966], [5.896, 3.964, 12.582]]}, "run_times": ["melt and quench of 2 cells with the learned potential PET-MAD, 64 runs (170 atoms): 2,197 to 5,024 s each on 4 vCPUs (AMD EPYC, Intel Xeon).", "r²SCAN relaxation, 128 runs (170 atoms): 110 to 1,292 s each on 16 vCPUs (AMD EPYC, Intel Xeon).", "HSE06 single point, 4 runs (170 atoms): 473 to 808 s each on 16 vCPUs (AMD EPYC, Intel Xeon)."]}